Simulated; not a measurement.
{"formula": "C16H18CuN4O12", "space_group": "P-1", "property": "refractive index and optical absorption", "method": {"name": "r²SCAN+rVV10 by independent particles, moved to HSE06's gap, without excitons, local fields, phonons or spin–orbit coupling", "program": "dft", "known_error": "We have no test on magnets, and in our tests on 54 other crystals with direct gaps over 1.2 eV, it missed the refractive index measured below the gap by 3% on average."}, "notes": ["The onsets share the error of HSE06's gap. In our tests on nine magnetic oxides of copper, HSE06's gap was always wider than the measured one, by 1.4 eV on average.", "Coordinates of k are in the reciprocal axes of the conventional cell.", "The remaining notes are on the crystal's structure and ground state.", "r²SCAN binds monovalent Cu in oxides too weakly against divalent Cu and the metal, by about 0.1 eV for each Cu atom in our test against measurement. So it makes Cu₂O unstable against CuO and Cu, though the real one is stable.", "Without a U, the gap in r²SCAN+rVV10 of a compound with moments on an open d shell can be several times too narrow.", "r²SCAN+rVV10 can choose the wrong magnetic order, or give one to a crystal that really has none."], "caution": "Some of these results are doubtful; see the notes after them.", "structure": {"cell": {"a": 6.648, "b": 6.611, "c": 10.76, "alpha": 77.11, "beta": 75.33, "gamma": 82.01}, "sites": [["N", "2i", 0.3276, 0.3559, 0.1215], ["N", "2i", 0.4271, 0.7881, 0.4619], ["H", "2i", 0.0776, 0.4108, 0.8529], ["H", "2i", 0.0892, 0.3482, 0.499], ["H", "2i", 0.1528, 0.8213, 0.6009], ["H", "2i", 0.2407, 0.3872, 0.052], ["H", "2i", 0.2925, 0.2902, 0.8776], ["H", "2i", 0.2928, 0.2362, 0.6737], ["H", "2i", 0.3278, 0.7056, 0.7865], ["H", "2i", 0.3409, 0.8393, 0.3893], ["H", "2i", 0.471, 0.2789, 0.0972], ["Cu", "1a", 0, 0, 0], ["C", "2i", 0.1085, 0.9532, 0.2307], ["C", "2i", 0.2401, 0.3967, 0.2395], ["C", "2i", 0.2567, 0.3174, 0.473], ["C", "2i", 0.2996, 0.8594, 0.1391], ["C", "2i", 0.3187, 0.7757, 0.5862], ["C", "2i", 0.3643, 0.3325, 0.3424], ["C", "2i", 0.3653, 0.2562, 0.5703], ["C", "2i", 0.4203, 0.7138, 0.6874], ["O", "2i", 0.0469, 0.9731, 0.8189], ["O", "2i", 0.0612, 0.4838, 0.2688], ["O", "2i", 0.117, 0.9526, 0.3448], ["O", "2i", 0.1488, 0.3327, 0.9208], ["O", "2i", 0.2795, 0.8639, 0.0241], ["O", "2i", 0.4536, 0.7866, 0.1851]], "relaxed_in": "r²SCAN+rVV10", "starting_structure": "a measured one from the Crystallography Open Database"}, "values": {"refractive_index_at_long_wavelengths": 1.71, "electronic_permittivity": 2.91, "refractive_index_at_589_nm": 1.74, "refractive_index_at_589_nm_by_polarisation": {"at 16° from b": 1.5, "at 50° from a": 1.79, "at 34° from c": 1.89}, "birefringence_at_long_wavelengths": 0.369, "birefringence_at_589_nm": 0.397, "abbe_number": 33, "onset_of_direct_absorption_at_1_per_μm_eV": 4.4, "onset_above_band_gap_eV": 1.08, "onset_of_direct_absorption_at_10_per_μm_eV": 5.24, "direct_absorption_at_589_nm_per_μm": 0, "efficiency_of_an_ideal_solar_cell_0.5_μm_thick_by_direct_absorption_percent": 0.8}, "ground_state": {"method": "r²SCAN+rVV10", "program": "dft", "energy_above_hull_meV_per_atom": 159, "magnetic_order": "ferromagnetic", "kind_of_order_is_decided_in_this_method": false}, "notes_on_the_results": {"notes": ["Every transition is moved up by 1.96 eV, which makes the least direct gap 3.32 eV, as in HSE06. That is also its band gap.", "The transition across r²SCAN+rVV10's least direct gap, at the zone-boundary point k = (0.5, 0, 0), is weak: its Kane energy 2|p|²/m is 0.02 eV, as a mean over polarisations. The first transition at that point whose mean Kane energy is 1 eV or more lies 2.81 eV higher.", "Direct absorption that is under 1 per μm, but can still matter in a thick piece, begins at the least direct gap of 3.32 eV.", "Some polarisation reaches 1 per μm at 3.33 eV, but from 3.50 to 3.92 eV none does, and only at 4.72 eV do they all. The first polarisation lies at 56° from c and the last at 35° from b, 75° apart. In between, the strongest absorption falls back to 0.25 per μm, at 3.62 eV.", "Up to 10 eV, the mean ε₂, smoothed by 0.1 eV, has peaks of 1.7 at 5.3 eV, 2.3 at 6.6 eV, 3.9 at 7.2 eV and 2.4 at 8.4 eV.", "The shift exceeds the gap that it corrects, so the strength of the absorption near the edge is uncertain. Where that absorption is strong, the index is uncertain too, even at long wavelengths. In a magnet one shift for all transitions is crude, and those within an ion's own shell, which colour many such crystals, are missing. Local fields, which are strong in a molecule or a molecular ion, would lower the index most along its bonds, and can halve the birefringence, though they hardly changed a carbonate's.", "A weaker band lies below the main absorption, and the onset at 1 per μm may be either's.", "The remaining notes are on the crystal's structure and ground state.", "Its volume ends 7% smaller than in the measured structure from which it began. The calculation leaves out thermal and zero-point expansion.", "The magnetic order is undecided, since the lowest states are too close to rank with confidence."]}, "run_times": {"this_property": ["HSE06 single point with band energies (51 atoms, 18 k-points, bands at 7 k-points, spin-polarised): 38 s on 16 vCPUs (AMD EPYC).", "r²SCAN+rVV10 single point with independent-particle optics (51 atoms, 108 k-points, 212 bands, k·p interpolation between the k-points, spin-polarised): 83 s on 16 vCPUs (AMD EPYC).", "r²SCAN+rVV10 single point with independent-particle optics (51 atoms, 108 k-points, 1 k-point for the optics, 60 empty bands, spin-polarised): 64 s on 16 vCPUs (AMD EPYC).", "Together these used 49 vCPU-minutes."]}}